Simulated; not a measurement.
{"material": "amorphous SiO₂/largely crystalline HfO₂ with an oxide layer of 50% Tb and 50% Tm", "family": "dipole layers between amorphous silica and largely crystalline hafnia", "design": {"dopant": "Tb", "codopant": "Tm", "share": 50}, "added_cations_1e14_per_cm2": {"Tb": 3.63, "Tm": 3.63}, "method": "Learned potentials made this structure. NEP89 quenched the two films, and PET-MAD relaxed them, and then, with every mass set to 25 u, melted the middle of the stack at 5000 K, held it at 3200 K for 4.5 ps, cooled it to 1400 K in 9 ps and then to 100 K, and relaxed it. r²SCAN in our DFT code at 500 eV (PAW, Γ point, dipole correction) then relaxed it for up to 12 steps, towards 0.12 eV/Å. Atoms tagged 0 stayed where the potentials put them, and those tagged 2 moved as one body. The undoped stacks' and crystalline oxides' values were calculated beforehand in our DFT code, with the same PAW files. A threshold shift is the vacuum step of a blank, which is the same stack with a layer of HfO₂, less this stack's. The learned potential is poor for open 4f shells, so it melted Y in place of Tb, and only the DFT relaxation tells the two apart. There Tb is trivalent, with its 4f electrons held in the core, so their levels are left out of the gap. The learned potential is poor for open 4f shells, so it melted Lu in place of Tm, and only the DFT relaxation tells the two apart. There Tm is trivalent, with its 4f electrons held in the core, so their levels are left out of the gap.", "check_against_measurements": "This method missed its check: for six elements, differences between mean shifts were 0.32 V off, where 0.25 was allowed and predicting no change gives 0.44. That supports a large change's direction, and not its size. The other quantities are unchecked. No measured shift was compared for Tb. No measured shift was compared for Tm.", "limits": "There is no silicon channel, gate metal or fixed charge, and the layer was put at the interface by hand. The potentials have no explicit long-range electrostatics. PET-MAD's energies favour large dipoles more than r²SCAN's do, so it probably exaggerates differences between layers. The slab's free faces can set its gap. The melt's height is fixed by an assumed volume for each oxide, which the added thickness mostly repeats.", "note": "This is one small glass. Its step scatters from glass to glass by 0.6 to 1.2 V, depending on the layer, so only the mean of many is a prediction. A state's shares are as our DFT code divides it among the atoms, and another division would give other shares.", "caution": "Some of these results are doubtful; see the notes after them.", "zero_of_the_shifts": "The blank only adds HfO₂ to HfO₂, which should shift nothing, yet its vacuum step lies 0.26 ± 0.05 V from that of the stack with no layer, for an unknown cause. So the zero of these shifts is unsure by about that much, and those from the blank were mostly more negative than the measured ones.", "threshold_shift_of_all_cells_V": {"mean": -0.295, "standard_error": 0.077, "cells": 128, "mean_from_the_stack_with_no_layer": -0.03}, "r2SCAN": {"vacuum_step_hafnia_less_silica_eV": -1.657, "slab_gap_eV": 3.582, "highest_filled_state_shares": {"O": 0.94, "Si": 0.01, "Hf": 0.0, "Tm": 0.0, "Tb": 0.05}, "lowest_empty_state_shares": {"O": 0.39, "Si": 0.0, "Hf": 0.61, "Tm": 0.0, "Tb": 0.0}, "threshold_shift_V": 0.909, "largest_force_left_eV_per_angstrom": 0.086, "dopants": {"Tb": {"effective_coordination_number": 4.34, "oxygen_bond_angstrom": 2.225, "share_of_its_oxygens_on_Si": 0.47, "share_of_its_oxygens_on_Hf": 0.47}, "Tm": {"effective_coordination_number": 5.18, "oxygen_bond_angstrom": 2.221, "share_of_its_oxygens_on_Si": 0.42, "share_of_its_oxygens_on_Hf": 0.68}}, "Si_O_Si_bridges": 41, "oxygens_on_one_Si": 14, "O_O_bonds": 0}, "structure_from_the_learned_potentials": {"cell_angstrom": [10.5, 10.5, 29.0], "elements": "O Si Si O Si Si O O O O O O O O Si Si O Si O O Si O Si O O O O O O O O O Si Si Si Si O Si O O O O O O O O O Si Si Si O O Si O Si Si Si O O Si O Si O O O O O O O O Si O O O O Hf O Hf Hf O O Hf O O Hf O O O O O O O O O Hf O O O O Hf Hf O Hf Hf Hf O O Hf O Hf O O Hf Hf Hf O Hf O Hf Hf O Hf O O O O O O O O O O O O Hf O O Hf O O Hf Hf O O Tm O O O O Tb O O Tm O Tm Tm O O O Tb O O Tb Tb", "tags": "00111101010010011110101010000111100000111001111110000100010111100000100121211221211121122222111212121221122221222221121211111112212111122221121211111111111111111111", "positions_angstrom": [[3.792, 8.636, 7.626], [7.759, 6.128, 5.892], [9.734, 1.028, 9.323], [5.033, 6.618, 12.016], [10.381, 8.756, 8.81], [1.46, 10.165, 10.795], [2.529, 9.743, 5.696], [3.938, 5.329, 9.809], [0.84, 8.974, 7.5], [9.62, 7.356, 8.928], [9.82, 1.981, 8.028], [0.315, 0.647, 6.008], [0.671, 8.807, 10.262], [5.934, 2.507, 5.602], [5.158, 8.145, 8.367], [6.595, 5.798, 16.128], [7.452, 3.44, 11.584], [3.177, 1.117, 9.12], [5.437, 1.252, 18.105], [5.305, 6.587, 7.984], [2.008, 9.216, 16.531], [7.894, 6.068, 7.504], [3.924, 5.49, 11.428], [7.062, 10.428, 5.556], [6.666, 3.396, 9.185], [6.581, 5.103, 5.444], [7.075, 1.338, 7.754], [5.059, 8.904, 5.319], [7.426, 7.683, 5.484], [5.448, 8.183, 9.968], [1.881, 3.0, 12.746], [6.198, 1.269, 10.413], [7.405, 4.368, 10.247], [0.003, 4.905, 6.031], [1.467, 10.311, 6.781], [2.9, 5.617, 5.826], [6.392, 8.9, 7.624], [5.436, 4.038, 5.91], [4.211, 3.974, 11.954], [2.614, 6.109, 12.128], [8.737, 1.553, 10.439], [0.161, 3.307, 5.878], [8.515, 2.015, 5.705], [6.63, 5.771, 10.364], [1.265, 10.089, 12.388], [0.633, 0.911, 10.137], [3.041, 2.345, 10.22], [7.439, 1.79, 11.38], [6.083, 1.88, 8.914], [7.073, 1.446, 6.136], [10.377, 5.223, 7.63], [4.625, 1.343, 8.334], [3.629, 8.592, 5.99], [8.879, 4.874, 9.731], [6.535, 8.962, 5.985], [9.963, 1.967, 6.408], [4.356, 5.309, 8.249], [3.864, 1.367, 12.639], [9.2, 5.596, 5.31], [3.234, 2.649, 11.863], [2.932, 10.291, 10.09], [6.272, 7.219, 11.042], [9.345, 10.007, 8.848], [1.372, 5.433, 5.358], [4.016, 4.548, 5.238], [2.956, 5.472, 7.451], [5.168, 4.098, 7.525], [2.117, 0.875, 7.855], [2.191, 3.332, 16.54], [3.246, 7.139, 5.418], [9.157, 5.873, 8.483], [7.286, 4.377, 15.907], [4.263, 7.394, 23.762], [0.276, 1.383, 15.246], [0.765, 10.209, 23.717], [6.048, 10.326, 19.445], [9.558, 6.887, 17.973], [0.765, 3.589, 22.227], [4.265, 8.84, 22.24], [2.557, 7.953, 17.39], [6.017, 5.004, 21.745], [2.434, 4.22, 19.64], [10.05, 4.14, 18.052], [5.252, 9.016, 13.774], [4.264, 3.588, 22.229], [1.088, 6.033, 19.771], [4.81, 3.46, 16.726], [6.016, 10.254, 21.755], [0.764, 4.954, 23.702], [7.762, 10.208, 23.716], [7.767, 4.955, 23.702], [2.515, 5.002, 21.746], [8.127, 3.792, 19.982], [2.5, 5.822, 14.917], [2.287, 0.329, 19.653], [7.762, 2.15, 23.758], [8.752, 9.523, 17.666], [7.762, 7.395, 23.76], [7.732, 6.413, 19.726], [6.013, 6.25, 23.332], [0.171, 3.221, 16.302], [4.262, 2.148, 23.76], [0.765, 8.842, 22.242], [3.697, 1.814, 17.14], [9.219, 0.077, 15.91], [2.515, 2.474, 21.944], [9.515, 7.728, 21.95], [7.764, 8.841, 22.241], [9.513, 10.254, 21.76], [9.565, 5.526, 19.503], [6.013, 7.727, 21.949], [2.514, 10.255, 21.757], [9.514, 6.249, 23.332], [9.513, 1.007, 23.341], [2.514, 6.25, 23.332], [1.037, 8.991, 19.936], [9.463, 2.492, 19.294], [0.764, 2.15, 23.756], [9.431, 9.92, 19.519], [6.014, 1.003, 23.339], [7.68, 7.041, 16.013], [2.416, 7.421, 19.291], [2.404, 0.032, 17.535], [4.088, 9.946, 19.905], [0.59, 3.528, 20.2], [5.135, 6.038, 15.372], [8.056, 0.968, 19.518], [9.513, 2.475, 21.946], [4.268, 10.206, 23.714], [4.319, 3.971, 20.17], [4.265, 4.954, 23.702], [4.153, 7.133, 20.084], [9.184, 1.97, 17.262], [0.29, 0.935, 19.539], [7.603, 7.657, 18.113], [9.515, 5.002, 21.744], [6.012, 2.475, 21.946], [7.763, 3.59, 22.227], [2.515, 7.728, 21.95], [2.707, 2.204, 19.018], [3.56, 4.995, 16.355], [2.514, 1.005, 23.34], [7.762, 8.967, 20.114], [0.764, 7.395, 23.761], [9.826, 7.209, 15.613], [3.071, 5.495, 18.207], [3.875, 1.157, 15.322], [6.182, 6.03, 17.714], [2.605, 9.264, 15.022], [9.464, 8.563, 12.52], [9.074, 9.14, 14.542], [6.043, 8.895, 18.183], [2.139, 0.83, 13.988], [10.361, 6.912, 13.492], [1.157, 5.158, 13.422], [5.615, 5.698, 19.759], [7.415, 0.976, 12.719], [7.552, 7.887, 11.703], [0.398, 9.093, 16.376], [3.907, 7.515, 13.961], [10.386, 4.73, 15.164], [7.358, 0.858, 15.586], [6.952, 2.5, 16.903], [5.671, 0.493, 13.949]]}, "structure_after_r2SCAN": {"cell_angstrom": [10.5, 10.5, 29.0], "elements": "O Si Si O Si Si O O O O O O O O Si Si O Si O O Si O Si O O O O O O O O O Si Si Si Si O Si O O O O O O O O O Si Si Si O O Si O Si Si Si O O Si O Si O O O O O O O O Si O O O O Hf O Hf Hf O O Hf O O Hf O O O O O O O O O Hf O O O O Hf Hf O Hf Hf Hf O O Hf O Hf O O Hf Hf Hf O Hf O Hf Hf O Hf O O O O O O O O O O O O Hf O O Hf O O Hf Hf O O Tm O O O O Tb O O Tm O Tm Tm O O O Tb O O Tb Tb", "tags": "00111101010010011110101010000111100000111001111110000100010111100000100121211221211121122222111212121221122221222221121211111112212111122221121211111111111111111111", "positions_angstrom": [[3.792, 8.636, 7.626], [7.759, 6.128, 5.892], [9.736, 1.018, 9.313], [5.009, 6.532, 11.971], [10.37, 8.744, 8.783], [1.483, 10.114, 10.727], [2.529, 9.743, 5.696], [3.931, 5.264, 9.792], [0.84, 8.974, 7.5], [9.592, 7.36, 8.932], [9.82, 1.981, 8.028], [0.315, 0.647, 6.008], [0.713, 8.757, 10.188], [5.934, 2.507, 5.602], [5.158, 8.145, 8.367], [6.429, 5.606, 15.786], [7.471, 3.448, 11.57], [3.178, 1.115, 9.095], [5.283, 1.1, 17.874], [5.305, 6.587, 7.984], [1.861, 9.057, 16.299], [7.894, 6.068, 7.504], [3.903, 5.425, 11.396], [7.062, 10.428, 5.556], [6.665, 3.39, 9.172], [6.581, 5.103, 5.444], [7.075, 1.338, 7.754], [5.059, 8.904, 5.319], [7.426, 7.683, 5.484], [5.393, 8.175, 9.97], [1.797, 2.948, 12.625], [6.207, 1.275, 10.411], [7.395, 4.365, 10.229], [0.003, 4.905, 6.031], [1.467, 10.311, 6.781], [2.9, 5.617, 5.826], [6.392, 8.9, 7.624], [5.436, 4.038, 5.91], [4.169, 3.916, 11.944], [2.575, 6.057, 12.046], [8.749, 1.572, 10.412], [0.161, 3.307, 5.878], [8.515, 2.015, 5.705], [6.614, 5.763, 10.309], [1.245, 9.984, 12.301], [0.637, 0.864, 10.113], [2.988, 2.367, 10.14], [7.462, 1.798, 11.364], [6.082, 1.878, 8.911], [7.073, 1.446, 6.136], [10.377, 5.223, 7.63], [4.625, 1.343, 8.334], [3.629, 8.592, 5.99], [8.871, 4.863, 9.714], [6.535, 8.962, 5.985], [9.963, 1.967, 6.408], [4.356, 5.309, 8.249], [3.761, 1.304, 12.501], [9.2, 5.596, 5.31], [3.168, 2.619, 11.778], [2.96, 10.282, 10.059], [6.22, 7.188, 11.016], [9.333, 9.993, 8.849], [1.372, 5.433, 5.358], [4.016, 4.548, 5.238], [2.956, 5.472, 7.451], [5.168, 4.098, 7.525], [2.117, 0.875, 7.855], [2.028, 3.221, 16.34], [3.246, 7.139, 5.418], [9.157, 5.873, 8.483], [7.105, 4.185, 15.55], [4.055, 7.124, 23.424], [0.137, 1.266, 14.988], [0.558, 9.938, 23.38], [5.865, 10.105, 19.123], [9.37, 6.757, 17.749], [0.557, 3.319, 21.89], [4.058, 8.57, 21.902], [2.407, 7.767, 17.118], [5.809, 4.734, 21.408], [2.227, 4.003, 19.312], [9.8, 3.961, 17.757], [5.117, 8.92, 13.483], [4.056, 3.318, 21.892], [0.903, 5.8, 19.428], [4.661, 3.324, 16.521], [5.809, 9.984, 21.418], [0.556, 4.684, 23.365], [7.555, 9.938, 23.379], [7.559, 4.685, 23.365], [2.307, 4.732, 21.409], [7.898, 3.526, 19.656], [2.291, 5.715, 14.774], [2.096, 0.117, 19.353], [7.554, 1.88, 23.42], [8.537, 9.309, 17.323], [7.554, 7.125, 23.423], [7.488, 6.154, 19.4], [5.806, 5.98, 22.995], [0.015, 3.078, 16.037], [4.055, 1.878, 23.423], [0.557, 8.572, 21.905], [3.572, 1.678, 16.932], [9.057, -0.044, 15.664], [2.308, 2.204, 21.607], [9.307, 7.457, 21.613], [7.557, 8.571, 21.904], [9.306, 9.984, 21.423], [9.354, 5.315, 19.206], [5.806, 7.457, 21.612], [2.306, 9.985, 21.42], [9.306, 5.979, 22.995], [9.305, 0.737, 23.004], [2.306, 5.98, 22.995], [0.831, 8.745, 19.62], [9.276, 2.243, 19.01], [0.557, 1.88, 23.419], [9.26, 9.642, 19.169], [5.806, 0.733, 23.002], [7.52, 6.843, 15.716], [2.251, 7.21, 19.016], [2.269, -0.136, 17.268], [3.903, 9.74, 19.585], [0.388, 3.301, 19.87], [4.968, 5.875, 15.047], [7.88, 0.716, 19.194], [9.306, 2.205, 21.609], [4.061, 9.936, 23.376], [4.104, 3.71, 19.849], [4.058, 4.684, 23.365], [3.991, 6.977, 19.836], [9.064, 1.766, 16.99], [0.09, 0.681, 19.245], [7.379, 7.444, 17.814], [9.308, 4.732, 21.407], [5.805, 2.205, 21.608], [7.555, 3.319, 21.89], [2.307, 7.458, 21.612], [2.493, 1.985, 18.745], [3.428, 4.87, 16.119], [2.307, 0.735, 23.002], [7.577, 8.71, 19.767], [0.557, 7.124, 23.424], [9.674, 7.108, 15.391], [3.006, 5.346, 17.996], [3.78, 1.008, 15.136], [5.974, 5.82, 17.366], [2.452, 9.15, 14.799], [9.462, 8.509, 12.308], [8.956, 9.005, 14.318], [5.837, 8.708, 17.83], [2.039, 0.751, 13.856], [10.287, 6.833, 13.294], [1.015, 5.053, 13.225], [5.371, 5.457, 19.418], [7.447, 0.956, 12.683], [7.513, 7.855, 11.637], [0.254, 8.969, 16.186], [3.729, 7.449, 13.795], [10.221, 4.596, 14.925], [7.189, 0.71, 15.411], [6.811, 2.375, 16.707], [5.572, 0.383, 13.742]]}, "notes_on_the_results": {"known_limit": "Where our DFT code holds a lanthanide's 4f shell in the core, it uses pslibrary's PAW files with an added f projector. That projector was set by agreement with VASP, so a repeat in VASP isn't wholly independent. "}, "run_times": ["melt and quench of 2 cells with the learned potential PET-MAD, 64 runs (164 atoms): 1,967 to 5,433 s each on 4 vCPUs (AMD EPYC, Intel Xeon).", "r²SCAN relaxation in our DFT code, 128 runs (164 atoms): 155 to 978 s each on 16 vCPUs (AMD EPYC, Intel Xeon).", "HSE06 single point in our DFT code, 4 runs (164 atoms): 608 to 1,750 s each on 16 vCPUs (AMD EPYC, Intel Xeon)."]}